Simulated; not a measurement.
{"formula": "K3Sc3ZrS8", "space_group": "R-3m", "property": "Bader charges", "method": {"name": "r²SCAN, with Bader's analysis of the density", "program": "our DFT code", "known_error": "In our tests on over 100 crystals, our DFT code's and VASP's mean charges of an element differed by 0.01 e in the median, and by about 0.3 e at most, in perchlorates, where our DFT code's match a calculation with all the electrons."}, "notes": ["Sites are numbered by element in the order of the structure's list, and are given only where an element's atoms differ by 0.05 e or more.", "A Bader charge is not an oxidation state: in a salt it's usually smaller, and in an alloy it also counts how the atoms share the space.", "Our own script averages the atoms' charges, and gives any maximum of the density on a bond between two like atoms of a non-metal or metalloid to those atoms.", "The remaining notes are on the crystal's structure and ground state.", "The gap in r²SCAN is typically 20 to 30% too narrow, by our tests."], "values": {"mean_charges_e": {"K": 0.82, "Sc": 1.89, "Zr": 2.23, "S": -1.3}, "charges_of_unlike_sites_e": {"S1": -1.34, "S2": -1.28}, "mean_basin_volumes_Å3": {"K": 21.1, "Sc": 10.2, "Zr": 12.4, "S": 31.4}}, "structure": {"cell": {"a": 7.545, "c": 22.212}, "sites": [["K", "9d", 0.5, 0, 0.5], ["Sc", "9e", 0.5, 0, 0], ["Zr", "3a", 0, 0, 0], ["S", "6c", 0, 0, 0.2697], ["S", "18h", 0.1657, 0.8343, 0.0637]], "relaxed_in": "r²SCAN", "starting_structure": "a calculated one from the Alexandria database"}, "ground_state": {"method": "r²SCAN", "program": "our DFT code", "energy_above_hull_meV_per_atom": 1, "magnetic_order": "none"}, "notes_on_the_results": {"notes": ["The basins leave out 2% of the cell, where the density is under 0.001 electrons per bohr³."]}, "run_times": {"this_property": ["Our DFT code, r²SCAN single point with Bader charges (15 atoms, 100 k-points): 19 s on 4 vCPUs (AMD EPYC)."]}}